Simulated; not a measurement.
{"formula": "RbHgPd2F8", "space_group": "P-1", "property": "effective masses", "method": {"name": "r²SCAN without spin–orbit coupling or phonons, as the bare bands' conductivity masses, averaged over each edge's carriers at 300 K", "program": "The DFT code and BoltzTraP2 26.3.1"}, "notes": ["A carrier's mass is the harmonic mean over directions.", "The distance to the next band is the least at one k-point, among the states within 0.1 eV of the edge.", "A density-of-states mass is that of one band with both spins which would hold as many carriers.", "Spin–orbit coupling on its heavy atoms can change the masses markedly.", "The moments are held in their order, which a real crystal may have lost at 300 K. Another order, even of nearly the same energy, can halve or double a heavy mass.", "Values are capped at 50 mₑ. A heavier mass is only rough, and the interpolation's noise can make it far too light.", "Coordinates of k are in the reciprocal axes of the conventional cell.", "The remaining notes are on the crystal's structure and ground state.", "r²SCAN can choose the wrong magnetic order, or give one to a crystal that really has none."], "caution": "Some of these results are doubtful; see the notes after them.", "structure": {"cell": {"a": 4.374, "b": 5.255, "c": 8.796, "alpha": 84.27, "beta": 88.8, "gamma": 81.29}, "sites": [["Rb", "1a", 0, 0, 0], ["Hg", "1b", 0, 0, 0.5], ["Pd", "2i", 0.4907, 0.5014, 0.2918], ["F", "2i", 0.1018, 0.7393, 0.3111], ["F", "2i", 0.125, 0.7396, 0.7282], ["F", "2i", 0.4157, 0.279, 0.4793], ["F", "2i", 0.4367, 0.2991, 0.8962]], "relaxed_in": "r²SCAN", "starting_structure": "a calculated one from the Alexandria database"}, "values": {"electron_mass_mₑ": 10, "electron_masses_by_direction_mₑ": {"at 3° from c": 4.2, "at 2° from a": 20, "normal to the ac plane": "over 50"}, "electron_density_of_states_mass_mₑ": 8.0, "effective_density_of_conduction_states_at_300_K_per_cm3": 5.6e+20, "conduction_bottom_at": "zone-boundary point k = (0.5, 0, 0.5)", "distance_to_the_next_conduction_band_of_its_spin_eV": 1.54, "distance_to_the_conduction_bottom_of_the_other_spin_eV": 1.44, "hole_mass_mₑ": 6.6, "hole_masses_by_direction_mₑ": {"at 6° from c": 3.0, "at 7° from a": 8.6, "at 2° from the normal to the ac plane": "over 50"}, "hole_density_of_states_mass_mₑ": 5.0, "effective_density_of_valence_states_at_300_K_per_cm3": 2.8e+20, "valence_top_at": "zone-boundary point k = (0, 0.5, 0.5)", "distance_to_the_next_valence_band_of_its_spin_eV": 0.32, "distance_to_the_valence_top_of_the_other_spin_eV": 0.5}, "ground_state": {"method": "r²SCAN", "program": "dft", "energy_above_hull_meV_per_atom": 82, "magnetic_order": "ferromagnetic", "kind_of_order_is_decided_in_this_method": false}, "notes_on_the_results": {"notes": ["Electrons, whose edge lies at the zone-boundary point k = (0.5, 0, 0.5): 4.16 mₑ at 3° from c, 19.7 at 2° from a and 660 normal to the ac plane, with a harmonic mean of 10.3. Their density-of-states mass, that of one band with both spins which would hold as many carriers as all their valleys do, is 7.97 mₑ. At the edge's own wavevector, the next band of its spin lies 2.00 eV higher. Among the states within 0.1 eV of the edge, that vertical distance falls to about 1.54 eV. The other spin's edge lies about 1.44 eV higher.", "Holes, whose edge lies at the zone-boundary point k = (0, 0.5, 0.5): 3.03 mₑ at 6° from c, 8.59 at 7° from a and 89 at 2° from the normal to the ac plane, with a harmonic mean of 6.55. Their density-of-states mass, that of one band with both spins which would hold as many carriers as all their valleys do, is 5.01 mₑ. At the edge's own wavevector, the next band of its spin lies 0.47 eV lower. Among the states within 0.1 eV of the edge, that vertical distance falls to about 0.32 eV. The other spin's edge lies about 0.50 eV lower.", "The gap of these bands, 0.20 eV, is well under HSE06's, 0.59, so their edges may be other states than the real ones, or have other shapes.", "The remaining notes are on the crystal's structure and ground state.", "The magnetic order is undecided, since the lowest states are too close to rank with confidence.", "The gap depends on the order: in r²SCAN and on the same k-points, another state, with opposed spins and no net moment, has a gap that is 0.07 eV wider.", "In r²SCAN, a gap as narrow as this crystal's is often half the real one, or less."], "on_the_method": {"known_error": "We have no test on magnets or on bands as narrow as its electrons' and holes', whose masses depend strongly on the functional, and whose real carriers often hop as small polarons."}}, "run_times": {"this_property": ["r²SCAN single point with band energies, 4 runs (12 atoms, 216 k-points, spin-polarised): from 14 s (bands at 141 k-points) to 63 s (bands at 308 k-points) on 16 vCPUs, summing to 2.4 min.", "BoltzTraP2, band interpolation and Boltzmann transport (12 atoms, 4 bands, 409 irreducible k-points): 3 s on 4 vCPUs (AMD EPYC).", "Together these used 38 vCPU-minutes."]}}